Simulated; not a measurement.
{"formula": "CuCd(SeO3)2", "space_group": "P2_1/c", "property": "refractive index and optical absorption", "method": {"name": "r²SCAN by independent particles, moved to HSE06's gap, without excitons, local fields, phonons or spin–orbit coupling", "program": "dft", "known_error": "We have no test on magnets, and in our tests on 54 other crystals with direct gaps over 1.2 eV, it missed the refractive index measured below the gap by 3% on average."}, "notes": ["The onsets share the error of HSE06's gap. In our tests on nine magnetic oxides of copper, HSE06's gap was always wider than the measured one, by 1.4 eV on average.", "The remaining notes are on the crystal's structure and ground state.", "r²SCAN can choose the wrong magnetic order, or give one to a crystal that really has none."], "caution": "Some of these results are doubtful; see the notes after them.", "structure": {"cell": {"a": 7.495, "b": 10.497, "c": 7.285, "beta": 93.77}, "sites": [["Cu", "4e", 0.1842, 0.0837, 0.4755], ["Cd", "4e", 0.241, 0.0466, 0.0173], ["Se", "4e", 0.0657, 0.7217, 0.7471], ["Se", "4e", 0.4437, 0.6044, 0.1962], ["O", "4e", 0.0417, 0.6244, 0.9314], ["O", "4e", 0.0422, 0.6135, 0.5718], ["O", "4e", 0.141, 0.2063, 0.2726], ["O", "4e", 0.2842, 0.0134, 0.7101], ["O", "4e", 0.3678, 0.012, 0.3315], ["O", "4e", 0.4797, 0.633, 0.4236]], "relaxed_in": "r²SCAN", "starting_structure": "a measured one from the Crystallography Open Database"}, "values": {"refractive_index_at_long_wavelengths": 1.86, "electronic_permittivity": 3.45, "refractive_index_at_589_nm": 1.89, "refractive_index_at_589_nm_by_polarisation": {"along b": 1.84, "at 20° from a": 1.9, "at 17° from c": 1.94}, "birefringence_at_long_wavelengths": 0.088, "birefringence_at_589_nm": 0.094, "abbe_number": 35, "onset_of_direct_absorption_at_1_per_μm_eV": 4.09, "onset_above_band_gap_eV": 0.08, "onset_of_direct_absorption_at_10_per_μm_eV": 4.36, "direct_absorption_at_589_nm_per_μm": 0, "efficiency_of_an_ideal_solar_cell_0.5_μm_thick_by_direct_absorption_percent": 0.0}, "ground_state": {"method": "r²SCAN", "program": "dft", "energy_above_hull_meV_per_atom": 0, "magnetic_order": "antiferromagnetic"}, "notes_on_the_results": {"notes": ["Every transition is moved up by 2.27 eV, which makes the least direct gap 4.02 eV, as in HSE06. That is also its band gap.", "The transition across r²SCAN's least direct gap is forbidden or nearly so: its Kane energy 2|p|²/m is under 0.01 eV. The first transition at that point whose mean Kane energy is 1 eV or more lies 2.80 eV higher.", "The polarisations' onsets lie close together: their spread, from where one reaches 1 per μm to where all do, is 0.08 eV.", "Up to 11 eV, the mean ε₂, smoothed by 0.1 eV, has peaks of 0.90 at 4.4 eV, 1.3 at 6.0 eV and 4.3 at 8.3 eV.", "The shift exceeds the gap that it corrects, so the strength of the absorption near the edge is uncertain. Where that absorption is strong, the index is uncertain too, even at long wavelengths. In a magnet one shift for all transitions is crude, and those within an ion's own shell, which colour many such crystals, are missing.", "The remaining notes are on the crystal's structure and ground state.", "Without a U, the gap in r²SCAN of a compound with moments on an open d shell can be several times too narrow."]}, "run_times": {"this_property": ["HSE06 single point with band energies (80 atoms, 4 k-points, bands at 1 k-point, spin-polarised): 79 s on 32 vCPUs (AMD EPYC).", "r²SCAN single point with independent-particle optics (80 atoms, 42 k-points, 241 empty bands, k·p interpolation between the k-points, spin-polarised): 68 min on 32 vCPUs (AMD EPYC).", "r²SCAN single point with independent-particle optics (80 atoms, 42 k-points, 1 k-point for the optics, 113 empty bands, spin-polarised): 2.7 min on 16 vCPUs (AMD EPYC).", "Together these used 38 vCPU-hours."]}}